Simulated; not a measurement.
{"formula": "Na2FeRuO6", "space_group": "P2_1/c", "property": "magnetic ground state among collinear orders", "method": {"name": "r²SCAN+U (U = 2.5 eV on Fe)", "program": "dft", "known_error": "On oxides and halides with a U in our tests, it told rightly whether a magnet has a net moment or is an antiferromagnet in 158 of 184, missed measured ordered moments by 0.3 μB on average, and gave an order to 10 of 11 that really have none. Its competing phases and elements may have used any of our builds. Put on one zero, their energies agreed within 0.13 meV per atom in nine of ten, but about one magnetic run in fifty ended in another state."}, "notes": ["The moments are spins alone, and a site's is that within a sphere whose radius is about 0.4 of its atom's shortest bond. That holds only a third to three quarters of a 4d or 5d ion's spin.", "A label such as O1 counts that element's sites, in the structure's order."], "caution": "Some of these results are doubtful; see the notes after them.", "values": {"magnetic_order": "ferrimagnetic", "kind_of_order_is_decided_in_this_method": true, "net_moment_μB_per_formula_unit": 4.0, "magnetisation_T": 0.44, "site_moments_μB": {"Fe": 3.91, "Ru": -0.48, "O1": 0.07, "O2": 0.07, "O3": 0.09}, "spin_polarisation_at_fermi_level_percent": -100, "whole_band_gap_of_the_insulating_spin_eV": 0.59, "list_of_orders": [{"order": "parallel spins on Fe with Ru opposed", "energy_meV_per_magnetic_atom": 0}, {"order": "spins opposed in none of the Fe–Fe pairs at 5.29 Å, half at 5.33 Å and none at 5.37 Å", "energy_meV_per_magnetic_atom": 9.0}, {"order": "spins opposed in all of the Fe–Fe pairs at 5.29 Å, half at 5.33 Å and none at 5.37 Å", "energy_meV_per_magnetic_atom": 27}, {"order": "spins opposed in none of the Fe–Fe pairs at 5.29 Å, half at 5.33 Å and all at 5.37 Å", "energy_meV_per_magnetic_atom": 29}]}, "structure": {"cell": {"a": 5.292, "b": 5.365, "c": 9.212, "beta": 125}, "sites": [["Na", "4e", 0.2574, 0.0388, 0.7496], ["Fe", "2a", 0, 0, 0], ["Ru", "2d", 0.5, 0, 0.5], ["O", "4e", 0.183, 0.0148, 0.2577], ["O", "4e", 0.2517, 0.7001, 0.0379], ["O", "4e", 0.3415, 0.2145, 0.0385]], "relaxed_in": "r²SCAN+U (U = 2.5 eV on Fe)", "starting_structure": "a calculated one from the Open Quantum Materials Database"}, "ground_state": {"method": "r²SCAN+U", "program": "dft", "energy_above_hull_meV_per_atom": 101}, "notes_on_the_results": {"notes": ["By their coarse meshes of k-points, the list's energies can be several meV off.", "The polarisation is averaged over about 0.1 eV, and is negative since it favours the minority spin.", "The pairs that O bridges at over 140° are Fe–O–Ru at 3.77 Å (154 to 156°), all opposed.", "This is the lowest state found from 17 collinear starts. The list's distances and energies, per Fe, are from rougher runs with fewer k-points, on the structure relaxed from parallel spins. With the two compared states relaxed and with the full k-points, the best other state whose large spins aren't parallel lies 7.7 meV per Fe higher. The best other state turns over less often than the simplest orders do, as with two layers up and two down, or unevenly, as with one spin in four. Against parallel spins, the lowest of the simplest lies at +44 meV per Fe with the full k-points. The list leaves out further states, from +54 up.", "The electrons with a U may settle in several states, and this is the lowest that a search found in this cell.", "It is a half-metal, with its gap in the majority spin.", "The crystal comes out as a metal with its U, which suits insulators: a U favours moments, and an order of charges or orbitals that would open a gap can be missed.", "The ground state leaves out spin–orbit coupling, which is strong on Ru, and can change or remove the moments, and with them the order and any gap."]}}